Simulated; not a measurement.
{"formula": "TaWMn4", "space_group": "P-3m1", "property": "vacancy", "of": {"defect": "Mn vacancy", "site": ["Mn", "6i", 0.1726, 0.8274, 0.7476], "charge": 0}, "method": {"name": "r²SCAN supercell, relaxed in a fixed cell", "program": "dft", "known_error": "In 25 pure metals the vacancy's energy was 0.3 eV from the measured one on average and up to 1.1 eV off; no alloy or metallic compound was checked, and of magnetic compounds only two oxides, whose O vacancies were 0.3 and 0.9 eV too high."}, "notes": ["It is in an antiferromagnetic supercell of 48 atoms that repeats every 9.3 Å.", "An element's sites are numbered in the order in which the structure lists them.", "The values leave out spin–orbit coupling.", "The remaining notes are on the crystal's structure and ground state.", "A non-collinear magnetic order, of which none was calculated, may be lower.", "r²SCAN can give a metal moments that are too large, or that the real one lacks, and can choose the wrong order."], "caution": "Some of these results are doubtful; see the notes after them.", "values": {"formation_energy_with_its_atom_put_in_its_element_eV": 2.18, "the_same_with_no_atom_moved_eV": 2.48, "element_as": "antiferromagnetic δ-Mn (space group Im-3m, lower in r²SCAN than its usual form)", "change_of_net_moment_muB": 3.0}, "structure": {"cell": {"a": 4.923, "c": 7.877}, "sites": [["Ta", "2d", "1/3", "2/3", 0.0749], ["W", "2d", "1/3", "2/3", 0.4356], ["Mn", "1a", 0, 0, 0], ["Mn", "1b", 0, 0, 0.5], ["Mn", "6i", 0.1726, 0.8274, 0.7476]], "relaxed_in": "r²SCAN", "starting_structure": "a guess, made by putting other elements into another crystal's structure, and relaxing or resizing it with learned potentials"}, "ground_state": {"method": "r²SCAN", "program": "dft", "energy_above_hull_meV_per_atom": 59, "magnetic_order": "antiferromagnetic"}, "notes_on_the_results": {"notes": ["Of the sites that DFT relaxed, the cheapest is Mn3.", "Relaxing moves the nearest atoms: 6 Mn by 0.06 to 0.16 Å inwards; 1 Ta by 0.06 Å outwards.", "A learned potential (PET-OMat) gave DFT its first guesses, and found no other low minimum by pushing the atoms around this vacancy. Also relaxed: another Mn3, 0.05 eV higher (its largest move is Mn's 0.18 Å); Mn2, 0.55 eV higher (its largest move is Mn's 0.20 Å); Mn1, 1.10 eV higher (its largest move is Mn's 0.16 Å). Part of that comparison is only on the relaxation's coarser k-points.", "The crystal lies above a mixture that has elemental Mn, so Mn's chemical potential in it may be above the element's, which would raise the energy by as much.", "The remaining notes are on the crystal's structure and ground state.", "In its magnetic order, a distortion strains the crystal by up to 0.8% and shifts atoms by up to 0.06 Å, which is averaged out in the structure that is given."]}, "run_times": {"this_property": ["The learned potential PET-OMat, relaxations of a supercell with a vacancy (47 atoms, 4 defect positions): 42 s on 16 vCPUs (Intel Xeon).", "r²SCAN relaxation in a fixed cell, 5 runs (3×3×3 k-mesh, spin-polarised): from 48 s (47 atoms, 6 steps) to 2.3 min (47 atoms, 7 steps) on 16 vCPUs, summing to 8.4 min.", "r²SCAN single point, 8 runs (spin-polarised): from 13 s (24 atoms, 54 k-points) to 8.3 min (47 atoms, 245 k-points) on 16 vCPUs, summing to 20 min.", "Together these used 7.8 vCPU-hours.", "Its runs, timed or not, include those on the perfect crystal, but not any shared ones behind its element's energy."]}}